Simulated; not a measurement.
{"formula": "GdCrF6", "space_group": "R-3", "property": "refractive index and optical absorption", "method": {"name": "r²SCAN+U by independent particles, moved to HSE06's gap, without excitons, local fields, phonons or spin–orbit coupling", "program": "dft", "known_error": "We have no test on magnets, and in our tests on 54 other crystals with direct gaps over 1.2 eV, it missed the refractive index measured below the gap by 3% on average."}, "notes": ["In a magnet one shift for all transitions is crude, and those within an ion's own shell, which colour many such crystals, are missing. r²SCAN+U misplaces the f levels of Gd, so the transitions from or to them are unreliable.", "The onsets share the error of HSE06's gap. In our tests on 44 magnetic insulators of 3d metals, HSE06 missed the measured gap, mostly an edge of absorption, by 0.7 eV on average, and was usually too wide.", "Coordinates of k are in the reciprocal axes of the conventional cell.", "The remaining notes are on the crystal's structure and ground state.", "In our tests on five chlorides and bromides, the gap in r²SCAN with a U was up to 1.5 eV too narrow. We have tested no fluoride, whose gap may be several eV too narrow.", "r²SCAN+U can choose the wrong magnetic order, or give one to a crystal that really has none."], "caution": "The crystal's structure or ground state is in some doubt; see the notes after the results.", "structure": {"cell": {"a": 5.403, "c": 14.439}, "sites": [["Gd", "3a", 0, 0, 0], ["Cr", "3b", 0, 0, 0.5], ["F", "18f", 0.0298, 0.3988, 0.2437]], "relaxed_in": "r²SCAN+U (U = 1 eV on Cr)", "starting_structure": "a calculated one, made by putting other elements into a structure from the Materials Project or the Crystallography Open Database and relaxing it with the learned potential PET-OMat"}, "values": {"refractive_index_at_long_wavelengths": 1.49, "electronic_permittivity": 2.23, "refractive_index_at_589_nm": 1.5, "refractive_index_at_589_nm_by_polarisation": {"across c": 1.5, "along c": 1.51}, "birefringence_at_long_wavelengths": 0.007, "birefringence_at_589_nm": 0.007, "abbe_number": 71, "onset_of_direct_absorption_at_1_per_μm_eV": 5.98, "onset_above_band_gap_eV": 0.12, "onset_of_direct_absorption_at_10_per_μm_eV": 8.62, "direct_absorption_at_589_nm_per_μm": 0, "efficiency_of_an_ideal_solar_cell_0.5_μm_thick_by_direct_absorption_percent": 0.0}, "ground_state": {"method": "r²SCAN+U", "program": "dft", "energy_above_hull_meV_per_atom": 60, "magnetic_order": "ferrimagnetic"}, "notes_on_the_results": {"notes": ["Every transition is moved up by 1.76 eV, which makes the least direct gap 5.86 eV, as in HSE06. That is also its band gap.", "The transition across r²SCAN+U's least direct gap, at the zone-boundary point k = (0, 0.5, 1), is forbidden or nearly so: its Kane energy 2|p|²/m is under 0.01 eV. No transition at that point up to 3.0 eV higher has a mean Kane energy of 1 eV.", "The polarisations' onsets lie close together: their spread, from where one reaches 1 per μm to where all do, is 0.01 eV.", "Up to 13 eV, the mean ε₂, smoothed by 0.1 eV, has peaks of 0.20 at 6.6 eV, 3.5 at 9.9 eV and 2.1 at 10.8 eV.", "The remaining notes are on the crystal's structure and ground state.", "The crystal's relaxation moved far from the starting structure."]}, "run_times": {"this_property": ["HSE06 single point with band energies (8 atoms, 50 k-points, bands at 2 k-points, spin-polarised): 14 s on 16 vCPUs (AMD EPYC).", "r²SCAN+U single point with independent-particle optics (8 atoms, 400 k-points, 82 bands, k·p interpolation between the k-points, spin-polarised): 78 s on 4 vCPUs (Intel Xeon).", "r²SCAN+U single point with independent-particle optics (8 atoms, 400 k-points, 1 k-point for the optics, 32 empty bands, spin-polarised): 58 s on 4 vCPUs (Intel Xeon).", "Together these used 13 vCPU-minutes."]}}